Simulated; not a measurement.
{"material": "Cd₀.₁₂₅Zn₀.₈₇₅O/Mg₀.₀₆₂₅Zn₀.₉₃₇₅O on Cd₀.₁₂₅Zn₀.₈₇₅O(0001)", "family": "junctions of wurtzite nitrides and oxides", "design": {"substrate": "Cd0.125Zn0.875O", "face": "0001", "first": "Cd0.125Zn0.875O", "second": "Mg0.0625Zn0.9375O"}, "junction": "Cd₀.₁₂₅Zn₀.₈₇₅O/Mg₀.₀₆₂₅Zn₀.₉₃₇₅O on Cd₀.₁₂₅Zn₀.₈₇₅O(0001)", "substrate": "Cd0.125Zn0.875O", "face": "0001", "method": "VASP. Each layer is strained to the substrate's lattice and relaxed in r²SCAN+rVV10. Its band edges are HSE06's, plus the shift that spin–orbit coupling gives the valence edge in r²SCAN. A superlattice of the two, relaxed in r²SCAN, lines them up. An alloy's conduction edge is the centre of its lowest unfolded valley.", "check_against_measurements": {"summary": "Against ten measured wurtzite junctions, all with GaN or ZnO as one side, changes in the barrier for holes were worse than predicting none. That comes from ScAlN on GaN, which missed a second-hand value (Jin et al., 2020, as quoted by Lonergan et al., 2026) by 0.79 eV. Our DFT code gives the same barrier within 0.01, and the cause is unchecked. Scandium was left out of these rules after that was seen. The other nine missed by 0.07 on average, where their measured barriers average only 0.11 and none is over 0.25, so they miss the bar too. Of four barriers for electrons, two came out at about half the measured value, and one at over twice it. Larger barriers are unchecked, and the gaps weren't scored.", "properties": {"barrier for electrons": {"bar": "missed, with only four measured junctions against the six needed, which were 0.18 eV off on barriers that average 0.33", "least_change_taken_as_resolved": "0.35 eV"}, "barrier for holes": {"bar": "missed, with an error in a change of 0.25 eV, or 0.09 without one junction with scandium, where predicting no change has 0.17 and the bar is half of that", "least_change_taken_as_resolved": "0.35 eV"}}, "failed": {"barrier for holes, counting one junction with scandium, which was then left out of the family": "an error in a change of 0.25 eV, against a bar of 0.09 and 0.17 for predicting no change"}}, "limits": "The atoms are at rest and the interfaces abrupt. Each layer is taken as coherent and uniform, whether or not it could be grown so. This method's gaps are mostly too small, by up to about 0.3 eV in cubic III–V compounds, 0.5 in cubic II–VI ones and 0.9 in ZnO, so it can close a narrow gap that is really open. On this polar face the layers' polarisation gives them fields. The barriers are the steps at the interfaces, without those. An alloy's small cell can split its top valence bands without any strain, which lifts its valence edge. The small cell also mixes the valleys, so the conduction edge can lie 0.3 eV above the cell's lowest level, and is then uncertain by about 0.1. The line-up is the mean over two cuts of the alloy's cell, of which the first is shown.", "definition": "A barrier is the step in energy that a carrier meets in passing from the first layer into the second, as the mean of the superlattice's two interfaces. For electrons it is the second layer's conduction edge less the first's, and for holes the first layer's valence edge less the second's.", "barriers_eV": {"HSE06": {"electrons": 0.357, "holes": 0.119}, "HSE06 with spin–orbit coupling": {"electrons": 0.357, "holes": 0.115}}, "alignment_as_calculated": "of type I, with both carriers in the first layer, though its smaller barrier is near enough to zero for the method's error to change the type", "fields_along_0001_in_the_superlattices_layers_MV_per_cm": [-1.8, 2.5], "first_layer": {"material": "Cd0.125Zn0.875O", "cell": "one special quasirandom structure of 32 atoms", "unstrained_a_by_Vegards_law_A": 3.274, "mean_strain_in_plane_percent": 0.0, "strain_along_growth_axis_percent": -0.25, "mean_tensile_stress_in_plane_GPa": -0.2, "mean_bond_lengths_A": {"Cd–O": 2.16, "Zn–O": 1.976}, "band_gap_eV": {"HSE06": 2.159, "HSE06 with spin–orbit coupling": 2.14}, "HSE06_valleys_above_conduction_edge_eV": {"Γ": [0.0], "U": [4.79, 4.77, 4.79], "M": [5.18, 5.18, 5.18], "K": [6.72]}, "r2SCAN_splitting_of_top_two_valence_bands_by_strain_and_the_cells_low_symmetry_eV": 0.034, "structure_before_relaxing": {"cell_A": [[6.548, 0.0, 0.0], [-3.274, 5.671, 0.0], [0.0, 0.0, 10.582]], "symbols": ["Cd", "O", "Zn", "O", "Zn", "O", "Zn", "O", "Zn", "O", "Cd", "O", "Zn", "O", "Zn", "O", "Zn", "O", "Zn", "O", "Zn", "O", "Zn", "O", "Zn", "O", "Zn", "O", "Zn", "O", "Zn", "O"], "positions_A": [[-0.0, 1.89, 1.323], [-0.0, 1.89, 3.307], [1.637, 0.945, 3.968], [1.637, 0.945, 0.661], [-0.0, 1.89, 6.614], [-0.0, 1.89, 8.598], [1.637, 0.945, 9.259], [1.637, 0.945, 5.952], [-1.637, 4.726, 1.323], [-1.637, 4.726, 3.307], [-0.0, 3.78, 3.968], [-0.0, 3.78, 0.661], [-1.637, 4.726, 6.614], [-1.637, 4.726, 8.598], [-0.0, 3.78, 9.259], [-0.0, 3.78, 5.952], [3.274, 1.89, 1.323], [3.274, 1.89, 3.307], [4.911, 0.945, 3.968], [4.911, 0.945, 0.661], [3.274, 1.89, 6.614], [3.274, 1.89, 8.598], [4.911, 0.945, 9.259], [4.911, 0.945, 5.952], [1.637, 4.726, 1.323], [1.637, 4.726, 3.307], [3.274, 3.78, 3.968], [3.274, 3.78, 0.661], [1.637, 4.726, 6.614], [1.637, 4.726, 8.598], [3.274, 3.78, 9.259], [3.274, 3.78, 5.952]]}, "structure_after_relaxing": {"cell_A": [[6.548, 0.0, 0.0], [-3.274, 5.671, 0.0], [0.0, 0.0, 10.556]], "symbols": ["Cd", "O", "Zn", "O", "Zn", "O", "Zn", "O", "Zn", "O", "Cd", "O", "Zn", "O", "Zn", "O", "Zn", "O", "Zn", "O", "Zn", "O", "Zn", "O", "Zn", "O", "Zn", "O", "Zn", "O", "Zn", "O"], "positions_A": [[-0.0, 1.883, 1.307], [-0.0, 1.782, 3.478], [1.661, 0.929, 3.992], [1.769, 0.899, 0.576], [0.0, 1.838, 6.625], [-0.0, 1.871, 8.618], [1.667, 0.946, 9.175], [1.646, 0.92, 5.981], [-1.646, 4.739, 1.236], [-1.754, 4.806, 3.21], [0.0, 3.856, 4.036], [-0.0, 3.913, 0.576], [-1.679, 4.718, 6.637], [-1.666, 4.721, 8.603], [-0.0, 3.791, 9.151], [0.0, 3.769, 6.213], [3.274, 1.889, 1.329], [3.274, 1.888, 3.33], [4.887, 0.929, 3.992], [4.779, 0.899, 0.576], [3.274, 1.896, 6.567], [3.274, 1.912, 8.538], [4.881, 0.946, 9.175], [4.902, 0.92, 5.981], [1.646, 4.739, 1.236], [1.754, 4.806, 3.21], [3.274, 3.79, 3.917], [3.274, 3.76, 0.669], [1.679, 4.718, 6.637], [1.666, 4.721, 8.603], [3.274, 3.763, 9.246], [3.274, 3.777, 5.913]]}}, "second_layer": {"material": "Mg0.0625Zn0.9375O", "cell": "one special quasirandom structure of 32 atoms", "unstrained_a_by_Vegards_law_A": 3.229, "mean_strain_in_plane_percent": 1.39, "strain_along_growth_axis_percent": -1.71, "mean_tensile_stress_in_plane_GPa": 2.6, "mean_bond_lengths_A": {"Mg–O": 1.968, "Zn–O": 1.979}, "band_gap_eV": {"HSE06": 2.635, "HSE06 with spin–orbit coupling": 2.611}, "HSE06_valleys_above_conduction_edge_eV": {"Γ": [0.0], "U": [4.76, 4.76, 4.76], "M": [5.2, 5.2, 5.2], "K": [6.97]}, "r2SCAN_splitting_of_top_two_valence_bands_by_strain_and_the_cells_low_symmetry_eV": 0.039, "structure_before_relaxing": {"cell_A": [[6.548, 0.0, 0.0], [-3.274, 5.671, 0.0], [0.0, 0.0, 10.34]], "symbols": ["Mg", "O", "Zn", "O", "Zn", "O", "Zn", "O", "Zn", "O", "Zn", "O", "Zn", "O", "Zn", "O", "Zn", "O", "Zn", "O", "Zn", "O", "Zn", "O", "Zn", "O", "Zn", "O", "Zn", "O", "Zn", "O"], "positions_A": [[-0.0, 1.89, 1.292], [-0.0, 1.89, 3.231], [1.637, 0.945, 3.877], [1.637, 0.945, 0.646], [-0.0, 1.89, 6.462], [-0.0, 1.89, 8.401], [1.637, 0.945, 9.047], [1.637, 0.945, 5.816], [-1.637, 4.726, 1.292], [-1.637, 4.726, 3.231], [-0.0, 3.78, 3.877], [-0.0, 3.78, 0.646], [-1.637, 4.726, 6.462], [-1.637, 4.726, 8.401], [-0.0, 3.78, 9.047], [-0.0, 3.78, 5.816], [3.274, 1.89, 1.292], [3.274, 1.89, 3.231], [4.911, 0.945, 3.877], [4.911, 0.945, 0.646], [3.274, 1.89, 6.462], [3.274, 1.89, 8.401], [4.911, 0.945, 9.047], [4.911, 0.945, 5.816], [1.637, 4.726, 1.292], [1.637, 4.726, 3.231], [3.274, 3.78, 3.877], [3.274, 3.78, 0.646], [1.637, 4.726, 6.462], [1.637, 4.726, 8.401], [3.274, 3.78, 9.047], [3.274, 3.78, 5.816]]}, "structure_after_relaxing": {"cell_A": [[6.548, 0.0, 0.0], [-3.274, 5.671, 0.0], [0.0, 0.0, 10.248]], "symbols": ["Mg", "O", "Zn", "O", "Zn", "O", "Zn", "O", "Zn", "O", "Zn", "O", "Zn", "O", "Zn", "O", "Zn", "O", "Zn", "O", "Zn", "O", "Zn", "O", "Zn", "O", "Zn", "O", "Zn", "O", "Zn", "O"], "positions_A": [[-0.0, 1.89, 1.239], [0.0, 1.89, 3.212], [1.631, 0.948, 3.813], [1.631, 0.948, 0.675], [-0.0, 1.89, 6.384], [0.0, 1.89, 8.374], [1.644, 0.941, 8.937], [1.635, 0.946, 5.798], [-1.63, 4.73, 1.246], [-1.636, 4.726, 3.236], [0.0, 3.774, 3.813], [-0.0, 3.774, 0.675], [-1.638, 4.725, 6.37], [-1.638, 4.725, 8.356], [-0.0, 3.789, 8.937], [-0.0, 3.778, 5.798], [3.274, 1.882, 1.246], [3.274, 1.889, 3.236], [4.917, 0.948, 3.813], [4.917, 0.948, 0.675], [3.274, 1.891, 6.37], [3.274, 1.891, 8.356], [4.904, 0.941, 8.937], [4.913, 0.946, 5.798], [1.63, 4.73, 1.246], [1.636, 4.726, 3.236], [3.274, 3.78, 3.807], [3.274, 3.78, 0.676], [1.638, 4.725, 6.37], [1.638, 4.725, 8.356], [3.274, 3.78, 8.938], [3.274, 3.78, 5.795]]}}, "superlattice_before_relaxing": {"cell_A": [[6.548, 0.0, 0.0], [-3.274, 5.671, 0.0], [0.0, 0.0, 31.205]], "symbols": ["Cd", "O", "Zn", "O", "Zn", "O", "Zn", "O", "Zn", "O", "Cd", "O", "Zn", "O", "Zn", "O", "Zn", "O", "Zn", "O", "Zn", "O", "Zn", "O", "Zn", "O", "Zn", "O", "Zn", "O", "Zn", "O", "Cd", "O", "Zn", "O", "Zn", "O", "Cd", "O", "Zn", "O", "Zn", "O", "Zn", "O", "Zn", "O", "Mg", "O", "Zn", "O", "Zn", "O", "Zn", "O", "Zn", "O", "Zn", "O", "Zn", "O", "Zn", "O", "Zn", "O", "Zn", "O", "Zn", "O", "Zn", "O", "Zn", "O", "Zn", "O", "Zn", "O", "Zn", "O", "Mg", "O", "Zn", "O", "Zn", "O", "Zn", "O", "Zn", "O", "Zn", "O", "Zn", "O", "Zn", "O"], "positions_A": [[-0.0, 1.883, 1.307], [-0.0, 1.782, 3.478], [1.661, 0.929, 3.992], [1.769, 0.899, 0.576], [0.0, 1.838, 6.625], [-0.0, 1.871, 8.618], [1.667, 0.946, 9.175], [1.646, 0.92, 5.981], [-1.646, 4.739, 1.236], [-1.754, 4.806, 3.21], [0.0, 3.856, 4.036], [0.0, 3.913, 0.576], [-1.679, 4.718, 6.637], [-1.666, 4.721, 8.603], [-0.0, 3.791, 9.151], [0.0, 3.769, 6.213], [3.274, 1.889, 1.329], [3.274, 1.888, 3.33], [4.887, 0.929, 3.992], [4.779, 0.899, 0.576], [3.274, 1.896, 6.567], [3.274, 1.912, 8.538], [4.881, 0.946, 9.175], [4.902, 0.92, 5.981], [1.646, 4.739, 1.236], [1.754, 4.806, 3.21], [3.274, 3.79, 3.917], [3.274, 3.76, 0.669], [1.679, 4.718, 6.637], [1.666, 4.721, 8.603], [3.274, 3.763, 9.246], [3.274, 3.777, 5.913], [-0.0, 1.883, 11.863], [-0.0, 1.782, 14.034], [1.661, 0.929, 14.548], [1.769, 0.899, 11.131], [-1.646, 4.739, 11.792], [-1.754, 4.806, 13.766], [0.0, 3.856, 14.592], [0.0, 3.913, 11.131], [3.274, 1.889, 11.884], [3.274, 1.888, 13.886], [4.887, 0.929, 14.548], [4.779, 0.899, 11.131], [1.646, 4.739, 11.792], [1.754, 4.806, 13.766], [3.274, 3.79, 14.473], [3.274, 3.76, 11.225], [-0.0, 1.89, 17.072], [0.0, 1.89, 19.045], [1.631, 0.948, 19.646], [1.631, 0.948, 16.508], [0.0, 1.89, 22.217], [0.0, 1.89, 24.207], [1.644, 0.941, 24.77], [1.635, 0.946, 21.632], [-1.63, 4.73, 17.08], [-1.636, 4.726, 19.069], [0.0, 3.774, 19.646], [0.0, 3.774, 16.508], [-1.638, 4.725, 22.204], [-1.638, 4.725, 24.19], [0.0, 3.789, 24.77], [-0.0, 3.778, 21.632], [3.274, 1.882, 17.08], [3.274, 1.889, 19.069], [4.917, 0.948, 19.646], [4.917, 0.948, 16.508], [3.274, 1.891, 22.204], [3.274, 1.891, 24.19], [4.904, 0.941, 24.77], [4.913, 0.946, 21.632], [1.63, 4.73, 17.08], [1.636, 4.726, 19.069], [3.274, 3.78, 19.64], [3.274, 3.78, 16.509], [1.638, 4.725, 22.204], [1.638, 4.725, 24.19], [3.274, 3.78, 24.771], [3.274, 3.78, 21.628], [-0.0, 1.89, 27.32], [0.0, 1.89, 29.293], [1.631, 0.948, 29.894], [1.631, 0.948, 26.756], [-1.63, 4.73, 27.327], [-1.636, 4.726, 29.317], [0.0, 3.774, 29.894], [0.0, 3.774, 26.756], [3.274, 1.882, 27.327], [3.274, 1.889, 29.317], [4.917, 0.948, 29.894], [4.917, 0.948, 26.756], [1.63, 4.73, 27.327], [1.636, 4.726, 29.317], [3.274, 3.78, 29.888], [3.274, 3.78, 26.757]]}, "superlattice_after_relaxing": {"cell_A": [[6.548, 0.0, 0.0], [-3.274, 5.671, 0.0], [0.0, 0.0, 31.205]], "symbols": ["Cd", "O", "Zn", "O", "Zn", "O", "Zn", "O", "Zn", "O", "Cd", "O", "Zn", "O", "Zn", "O", "Zn", "O", "Zn", "O", "Zn", "O", "Zn", "O", "Zn", "O", "Zn", "O", "Zn", "O", "Zn", "O", "Cd", "O", "Zn", "O", "Zn", "O", "Cd", "O", "Zn", "O", "Zn", "O", "Zn", "O", "Zn", "O", "Mg", "O", "Zn", "O", "Zn", "O", "Zn", "O", "Zn", "O", "Zn", "O", "Zn", "O", "Zn", "O", "Zn", "O", "Zn", "O", "Zn", "O", "Zn", "O", "Zn", "O", "Zn", "O", "Zn", "O", "Zn", "O", "Mg", "O", "Zn", "O", "Zn", "O", "Zn", "O", "Zn", "O", "Zn", "O", "Zn", "O", "Zn", "O"], "positions_A": [[0.0, 1.887, 1.346], [0.0, 1.8, 3.517], [1.665, 0.947, 4.006], [1.764, 0.905, 0.618], [0.0, 1.843, 6.617], [0.0, 1.873, 8.612], [1.665, 0.947, 9.155], [1.647, 0.923, 5.994], [-1.658, 4.749, 1.271], [-1.76, 4.822, 3.243], [0.0, 3.877, 4.043], [-0.0, 3.926, 0.655], [-1.678, 4.722, 6.637], [-1.663, 4.721, 8.604], [0.0, 3.788, 9.14], [0.0, 3.773, 6.222], [3.274, 1.904, 1.333], [3.274, 1.901, 3.344], [4.883, 0.947, 4.005], [4.784, 0.905, 0.618], [3.274, 1.899, 6.559], [3.274, 1.908, 8.53], [4.883, 0.948, 9.155], [4.901, 0.923, 5.994], [1.658, 4.749, 1.271], [1.76, 4.822, 3.243], [3.274, 3.797, 3.932], [3.274, 3.774, 0.689], [1.678, 4.722, 6.637], [1.663, 4.722, 8.604], [3.274, 3.76, 9.214], [3.274, 3.78, 5.928], [0.0, 1.872, 11.849], [-0.0, 1.784, 14.03], [1.671, 0.928, 14.509], [1.767, 0.897, 11.112], [-1.65, 4.735, 11.752], [-1.765, 4.812, 13.727], [-0.0, 3.874, 14.513], [0.0, 3.903, 11.124], [3.274, 1.888, 11.844], [3.274, 1.892, 13.847], [4.876, 0.928, 14.509], [4.781, 0.897, 11.112], [1.65, 4.735, 11.752], [1.765, 4.812, 13.727], [3.274, 3.788, 14.435], [3.274, 3.756, 11.194], [-0.0, 1.842, 17.078], [-0.0, 1.856, 19.043], [1.637, 0.942, 19.663], [1.644, 0.92, 16.492], [-0.0, 1.89, 22.221], [-0.0, 1.891, 24.199], [1.638, 0.94, 24.78], [1.637, 0.945, 21.636], [-1.659, 4.716, 17.123], [-1.65, 4.717, 19.094], [-0.0, 3.75, 19.628], [-0.0, 3.756, 16.692], [-1.63, 4.722, 22.207], [-1.632, 4.726, 24.184], [-0.0, 3.784, 24.782], [-0.0, 3.772, 21.612], [3.274, 1.881, 17.069], [3.274, 1.883, 19.052], [4.911, 0.942, 19.663], [4.904, 0.92, 16.492], [3.274, 1.884, 22.224], [3.274, 1.885, 24.197], [4.91, 0.94, 24.78], [4.91, 0.945, 21.636], [1.659, 4.716, 17.123], [1.65, 4.717, 19.094], [3.274, 3.761, 19.675], [3.274, 3.771, 16.434], [1.63, 4.722, 22.207], [1.632, 4.726, 24.184], [3.274, 3.783, 24.757], [3.274, 3.774, 21.646], [-0.0, 1.895, 27.346], [-0.0, 1.902, 29.315], [1.656, 0.952, 29.866], [1.62, 0.953, 26.755], [-1.635, 4.728, 27.321], [-1.647, 4.726, 29.297], [-0.0, 3.803, 29.891], [-0.0, 3.769, 26.758], [3.274, 1.89, 27.297], [3.274, 1.911, 29.268], [4.892, 0.951, 29.866], [4.928, 0.953, 26.755], [1.635, 4.728, 27.321], [1.647, 4.726, 29.297], [3.274, 3.779, 29.899], [3.274, 3.786, 26.729]]}, "run_times": ["r²SCAN+rVV10 relaxation of a strained layer in VASP, 2 runs (32 atoms): 1,107 to 3,145 s each on 16 vCPUs (AMD EPYC).", "r²SCAN and HSE06 levels of a strained layer in VASP, 2 runs (32 atoms): 2,491 to 3,597 s each on 16 vCPUs (Intel Xeon).", "r²SCAN levels of a strained layer, without and with spin–orbit coupling, in VASP, 2 runs (32 atoms): 597 to 805 s each on 16 vCPUs (AMD EPYC, Intel Xeon).", "r²SCAN relaxation of the superlattice in VASP, 2 runs (96 atoms): 1,642 to 2,484 s each on 60 vCPUs (AMD EPYC, Intel Xeon)."]}